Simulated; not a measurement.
{"step": "SiICH3* → CH3* + SiI*", "face": "PtSi(011)", "about": "Part of a network of reactions for the thermal atomic layer deposition of PtSi on itself. The slab was cut from the crystal at rev-vdW-DF2's lattice (a = 5.657, b = 3.626, c = 5.967 Å), and is 8.2 Å thick, with its lowest 50% of atoms held and Si outermost. In rev-vdW-DF2 it had the lowest surface energy of 37 endings of 9 low-index faces that aren't polar, each in its smallest cell, at chemical potentials midway between those of the film's equilibria with its two neighbouring solids. In rev-vdW-DF2's tests of this slab with Cl, CO and an adatom, a finer k-mesh than the energies' moved an energy of adsorption by up to 0.02 eV (1.4%), and more held layers by 0.11 eV (9.7%), where the percentages are of those energies' mean size.", "method": "Plane-wave PAW DFT in our DFT code. rev-vdW-DF2 made the structures and vibrations, from starts that learned potentials proposed, and r²SCAN+rVV10, optB88-vdW and RPBE are single points on those structures. optB88-vdW is close kin to rev-vdW-DF2, so their agreement shows little, and RPBE has no dispersion, so it binds large fragments too weakly. A star marks what is adsorbed. Each fragment is alone in its cell on a clean face, where a film that grows is crowded and rough. Energies are electronic, with no zero-point energy unless they say so. The slab is Pt48Si48, with its lowest 48 atoms held, in a cell of 1.58 nm² by 25 Å, with a dipole correction. Its k-mesh is 2×2 shifted for structures and 2×2 shifted for energies, which are extrapolated from a Gaussian smearing of 0.2 eV. Each energy had a search for lower electronic states. rev-vdW-DF2's also tested for a magnet, and the other methods have spin only where it found one. Wavenumbers are with the slab held still, so by the reduced mass the stretch of a bond to one of its atoms is too low, by up to about half where that atom is much the lighter. Reactants and products are each at their lowest found, and apart, from runs that aren't among those timed here. Atoms count as bonded within 1.22 times the sum of their covalent radii plus 0.1 Å, and hollows of different stacking aren't told apart.", "search": "The learned potential PET-MAD began 18 scans and 40 guesses with the bonds half made, and refined the lowest, which it also tried at 24 other places. Another learned potential climbed from 32 copies of the lowest tops. DFT tried 2 of the lowest paths, and a lower one may exist. Moves between sites and conformers are taken to be faster than the step. One calculator jumped between all these structures, which is the likely cause of any warning on its trajectory's energy.", "known_errors": ["Against 15 barriers of small molecules on Ru, Rh, Ir and NiAl, derived from measurements (three are those of functionals that match molecular beams, one of them RPBE), the mean absolute error was 0.41 eV (46% of the mean size) in rev-vdW-DF2, 0.50 (55%) in r²SCAN+rVV10, 0.35 (39%) in optB88-vdW and 0.16 (18%) in RPBE. On average rev-vdW-DF2 put the 7 from the gas 0.56 eV (77%) too low, the 5 splittings on the surface 0.29 eV (31%) too low and the 3 recombinations 0.28 eV (22%) too high. In rev-vdW-DF2, 29 differences between them of over 0.2 eV (0.87 on average) were 58% off, and 86% had the right sign. So rev-vdW-DF2 missed our pass mark (0.2 eV and 25%, with differences under 50% off and 85% right in sign). RPBE met it. Trends between faces are barely tested. No measured case had a halogen, a precursor or a large ligand, or was on Mo or a silicide.", "A random 162 steps were searched again on PET-MAD alone, about three times as hard and from another seed. In rev-vdW-DF2 its top was over 0.1 eV lower (about 14% of a typical barrier) in 24, and that much higher in 11. Only 10 of the lower ones were converged saddles that lead to the products, and those were at most 0.5 eV lower.", "As a test of the program alone, VASP made r²SCAN+rVV10 single points on the same structures for 1099 steps of smaller fragments without spin. Its barriers differed from our DFT code's by a mean 0.004 eV (0.6% of their mean size), and by at most 0.03."], "outcome": "The top is a saddle that was converged on DFT's forces, with a negative curvature along its mode. DFT relaxations from its two sides gave the structures before and after it. Those could stop at 0.05 eV/Å, so either may be a shelf and no true minimum.", "top_above_the_reactants_eV": {"rev-vdW-DF2": 1.15, "r²SCAN+rVV10": 1.18, "optB88-vdW": 1.19, "RPBE": 1.12, "range": "0.07 eV, 6% of their mean size (0.04 eV without RPBE)"}, "reaction_energy_eV": {"rev-vdW-DF2": -0.49, "r²SCAN+rVV10": -0.46, "optB88-vdW": -0.5, "RPBE": -0.48, "range": "0.04 eV, 8% of their mean size (0.04 eV without RPBE)", "signs": "agree"}, "rates": {"about": "By transition-state theory, at kT/h over the highest in free energy of the top and the two sides, with no tunnelling, diffusion or count of equivalent paths. Where two fragments meet, a constant is per site, and is to be multiplied by both coverages. The adsorbate's atoms vibrate harmonically on a rigid slab, with imaginary modes and those under 50 cm⁻¹ raised to that, which understates the entropy of what is loosely bound.", "°C": [200, 300, 400], "forward": {"rev-vdW-DF2_zero_point_change_to_the_top_eV": -0.05, "rev-vdW-DF2_prefactor_over_the_top_at_300_°C_per_s": "3.1e+12", "log10_rate_constant_per_s": {"rev-vdW-DF2": [0.7, 2.8, 4.3], "r²SCAN+rVV10": [0.5, 2.6, 4.1], "optB88-vdW": [0.3, 2.4, 4.0], "RPBE": [1.1, 3.1, 4.5], "range": [0.8, 0.7, 0.5], "range_without_RPBE": [0.4, 0.4, 0.3]}}, "backward": {"rev-vdW-DF2_zero_point_change_to_the_top_eV": -0.04, "rev-vdW-DF2_prefactor_over_the_top_at_300_°C_per_s": "3.2e+12", "log10_rate_constant_per_s": {"rev-vdW-DF2": [-4.5, -1.5, 0.6], "r²SCAN+rVV10": [-4.5, -1.5, 0.6], "optB88-vdW": [-5.1, -2.0, 0.2], "RPBE": [-4.1, -1.2, 0.9], "range": [1.0, 0.8, 0.7], "range_without_RPBE": [0.6, 0.5, 0.4]}}}, "in_rev-vdW-DF2": {"apart": {"SiICH3*": "Si to 1 Pt and 1 Si; I to 1 Si", "CH3*": "C to 1 Si", "SiI*": "Si to 2 Pt and 1 Si"}, "along_the_path": {"before": {"eV_against_the_top_on_the_structures_mesh": -0.97, "parting_C1–Si5_Å": 1.88, "bonded": "Si to 1 Pt and 1 Si"}, "top": {"eV_against_the_top_on_the_structures_mesh": 0.0, "parting_C1–Si5_Å": 2.19, "bonded": "C to 1 Si; Si to 1 Pt and 2 Si"}, "after": {"eV_against_the_top_on_the_structures_mesh": -1.07, "parting_C1–Si5_Å": 3.49, "bonded": "C to 1 Si; Si to 1 Pt and 1 Si; I to 1 Pt"}}, "at_the_top": {"bonds_to_the_slab_Å": {"C1–Si(s)": [2.15], "Si5–Si(s)": [2.36, 2.64], "Si5–Pt(s)": [2.38]}, "own_bonds_Å": {"C1–H2": 1.11, "C1–H3": 1.11, "C1–H4": 1.1, "C1–Si5": 2.19, "Si5–I6": 2.47}, "bader_charge_e": 0.05, "bader_charges_e": {"C1": -0.78, "H2": 0.07, "H3": 0.09, "H4": 0.06, "Si5": 1.0, "I6": -0.4}, "work_function_eV": {"clean": 5.07, "with_it": 4.61}, "d_band_centre_of_the_bonded_atoms_when_clean_eV": -3.52, "largest_move_of_a_slab_atom_Å": 0.16, "wavenumbers_cm-1": "262i 23 30 87 135 183 186 273 372 437 544 705 1206 1346 1365 2869 2891 3036", "structure_Å": "C1 0.00 0.00 1.96; H2 0.36 0.80 2.64; H3 -1.02 0.39 1.76; H4 -0.07 -0.94 2.53; Si5 2.07 0.16 1.29; I6 3.24 -0.84 3.23; Si(s) -0.06 -0.46 -0.13; Pt(s) 2.20 -0.38 -1.02; Si(s) 2.32 2.14 0.03"}}, "run_times": ["a search for a fragment's poses with the learned potential PET-MAD (102 atoms): 805 s on 16 vCPUs (Intel Xeon).", "a search for a step's saddles with the learned potential PET-MAD (102 atoms): 1,679 s on 16 vCPUs (AMD EPYC).", "rev-vdW-DF2 search for a saddle and its ends in our DFT code, with the learned potential PET-MAD choosing the steps (102 atoms): 918 s on 16 vCPUs (AMD EPYC).", "rev-vdW-DF2 relaxation of a slab in our DFT code (96 atoms): 43 s on 16 vCPUs (AMD EPYC).", "rev-vdW-DF2 single point on a slab in our DFT code, with a search for lower electronic states, 3 runs (96 to 102 atoms): 25 to 295 s each on 16 vCPUs (AMD EPYC).", "r²SCAN+rVV10 single point on a slab in our DFT code, with a search for lower electronic states, 2 runs (96 to 102 atoms): 137 to 197 s each on 16 vCPUs (AMD EPYC).", "optB88-vdW single point on a slab in our DFT code, with a search for lower electronic states, 2 runs (96 to 102 atoms): 42 to 66 s each on 16 vCPUs (AMD EPYC, Intel Xeon).", "RPBE single point on a slab in our DFT code, with a search for lower electronic states, 2 runs (96 to 102 atoms): 25 to 40 s each on 16 vCPUs (AMD EPYC).", "searches for saddles and their ends with a learned potential, and not DFT (102 atoms): 10 s on one shared H100.", "rev-vdW-DF2 force constants of an adsorbate by finite differences in our DFT code (102 atoms): 913 s on 16 vCPUs (AMD EPYC)."]}